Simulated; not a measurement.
{"formula": "MnCu4In", "space_group": "P6_3mc", "property": "surface energy and work function", "of": {"face": "(1 0 -1 0)", "termination": "MnCuIn, with 2 Cu at 0.70 Å beneath it as cut"}, "method": {"name": "r²SCAN on a slab", "program": "dft", "known_error": "In our r²SCAN tests on four faces of Fe and Ni, work functions were 0.25 to 1.0 eV too low, and Fe's mean surface energy matched measurement; other magnets' are untested."}, "notes": ["The slab was started in the crystal's magnetic order, and no other was tried at the face.", "The surface stress is rough: in our test on one face of a metal, it went from 0.8 to 1.9 N/m with the mesh and the thickness.", "The moments are sizes, for each element's outermost atoms, however deep those lie. Each is within a sphere whose radius is about 0.4 of its atom's shortest bond, so a change in that bond at the face changes the value by that alone.", "The cut breaks 20.7 Cu–In (2.83 to 2.88 Å), 20.7 Mn–Cu (2.84 to 2.88 Å), 10.3 Cu–Cu (2.41 Å) and 10.3 Mn–In (3.00 Å) bonds per nm², for the two new faces together.", "The slab is bare and stoichiometric. A learned potential (PET-OMat) chose its cut and starting positions, from which r²SCAN relaxed it. A reconstruction may have been missed, and no other thickness was tried.", "The remaining notes are on the crystal's structure and ground state.", "r²SCAN can give a metal moments that are too large, or that the real one lacks, and can choose the wrong order."], "structure": {"cell": {"a": 4.91, "c": 7.886}, "sites": [["Mn", "2b", "1/3", "2/3", 0], ["Cu", "2a", 0, 0, 0.0642], ["Cu", "6c", 0.1694, 0.8306, 0.3143], ["In", "2b", "1/3", "2/3", 0.6263]], "relaxed_in": "r²SCAN", "starting_structure": "a calculated one from the Materials Project", "slab": {"atoms": 36, "thickness_A": 12.8, "surface_cell": {"a": 4.91, "b": 7.89, "gamma": 90.0}}}, "values": {"surface_energy_J_per_m2": 1.42, "work_function_eV": 4.42, "tensile_surface_stress_averaged_over_directions_N_per_m": 1.6, "outer_atoms_move_out_from_slab_middle_A": {"Mn": -0.21, "In": 0.01, "Cu": -0.01}, "moment_within_spheres_of_topmost_atoms_μB": {"Mn": 4.25}, "their_moment_within_spheres_in_the_crystal_μB": {"Mn": 4.2}}, "ground_state": {"method": "r²SCAN", "program": "dft", "energy_above_hull_meV_per_atom": 0, "magnetic_order": "ferromagnetic"}, "run_times": {"this_property": ["The learned potential PET-OMat, first guess at the structure, which DFT may not use (12 atoms): 6 s on 4 vCPUs (AMD EPYC).", "The learned potential PET-OMat, screening and relaxations of candidate slabs, 3 runs (at most 96 atoms): from 62 s (1 face) to 4.9 min (12 faces) on 16 vCPUs (AMD EPYC), summing to 8.0 min.", "r²SCAN relaxation in a fixed cell (36 atoms, 40 k-points, spin-polarised, cell with vacuum, 4 steps): 7 s on one H100 GPU.", "r²SCAN relaxation in a fixed cell (24 atoms, 64 k-points, spin-polarised, cell with vacuum, 4 steps): 2.0 min on 4 vCPUs (Intel Xeon 6975P-C).", "r²SCAN single point (36 atoms, 77 k-points, spin-polarised, cell with vacuum): 2.8 min on 16 vCPUs (AMD EPYC).", "r²SCAN single point, 2 runs (12 atoms, spin-polarised): 7 s (1,232 k-points) and 9 s (1,188 k-points) on one H100 GPU.", "r²SCAN single point, 2 runs (spin-polarised): 87 s (12 atoms, 1,089 k-points) and 2.0 min (24 atoms, 121 k-points, cell with vacuum) on 4 vCPUs.", "r²SCAN relaxation in a fixed cell, 3 runs (spin-polarised, cell with vacuum, 4 steps): from 37 s (24 atoms, 64 k-points) to 5.3 min (72 atoms, 16 k-points) on 16 vCPUs (AMD EPYC), summing to 8.4 min.", "r²SCAN single point, 4 runs (spin-polarised): from 51 s (24 atoms, 121 k-points, cell with vacuum) to 9.7 min (72 atoms, 36 k-points, cell with vacuum) on 16 vCPUs (AMD EPYC), summing to 18 min.", "Together these used 10 vCPU-hours and 23 s of an H100.", "These runs were for 5 cuts of its faces together."]}}